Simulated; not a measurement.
{"formula": "Ta5CrRu4", "space_group": "P4/mmm", "property": "magnetic ordering temperature, exchange couplings and magnons", "method": {"name": "r²SCAN linear response, with a classical Monte Carlo", "program": "The DFT code and UppASD 6.0.2"}, "notes": ["The spins are turned slightly, with all the electrons free to relax, and the energy is mapped on E = −Σ J e·e over pairs of unit vectors, so a positive J favours parallel spins.", "The model leaves out anisotropy, which can hold a collinear order against a small gain.", "The Curie–Weiss temperature is much rougher than an ordering temperature, and can have the wrong sign where couplings compete.", "A coupling's neighbours are the number of such pairs that an atom of its first site has, on average.", "An element's sites are numbered as they come in the structure.", "The values leave out spin–orbit coupling.", "The remaining notes are on the crystal's structure and ground state.", "r²SCAN puts the magnetic metals Cr, Fe and Co too low in energy beside many of their compounds, so one that has been made can seem unstable, most of all where that element is among its competing phases."], "caution": "Some of these results are doubtful; see the notes after them.", "values": {"curie_temperature_K": null, "mean_field_temperature_K": null, "curie_weiss_temperature_K": 64, "model_keeps_the_order": false, "magnon_bandwidth_meV": null, "mean_spins_with_what_they_induce_μB": {"Ru1": 0.25}, "chief_couplings": [{"pair": "Ru1–Ru1", "distance_Å": 3.09, "neighbours": 4, "J_meV": 0.12}, {"pair": "Ru1–Ru1", "distance_Å": 3.7, "neighbours": 1, "J_meV": 7.22}, {"pair": "Ru1–Ru1", "distance_Å": 4.37, "neighbours": 4, "J_meV": 0.63}, {"pair": "Ru1–Ru1", "distance_Å": 4.82, "neighbours": 4, "J_meV": 0.28}, {"pair": "Ru1–Ru1", "distance_Å": 5.72, "neighbours": 4, "J_meV": 0.89}, {"pair": "Ru1–Ru1", "distance_Å": 6.9, "neighbours": 8, "J_meV": 0.08}, {"pair": "Ru1–Ru1", "distance_Å": 16.3, "neighbours": 2, "J_meV": -0.02}]}, "structure": {"cell": {"a": 3.087, "c": 16.303}, "sites": [["Ta", "1a", 0, 0, 0], ["Ta", "2g", 0, 0, 0.206], ["Ta", "2g", 0, 0, 0.4086], ["Cr", "1d", 0.5, 0.5, 0.5], ["Ru", "2h", 0.5, 0.5, 0.1134], ["Ru", "2h", 0.5, 0.5, 0.3056]], "relaxed_in": "r²SCAN", "starting_structure": "a calculated one from the Alexandria database"}, "ground_state": {"method": "r²SCAN", "program": "dft", "energy_above_hull_meV_per_atom": 44, "magnetic_order": "ferromagnetic", "kind_of_order_is_decided_in_this_method": false}, "notes_on_the_results": {"notes": ["No d or f shell in it has a moment of over 0.25 μB, so the model takes the atoms with the largest moments for its spins. Such moments needn't act as rigid spins, so its temperatures may be far off.", "In this calculation it is a metal.", "All of one atom's couplings add up to: Ru1 +16.5 meV. The model fades them out between 12 and 24 Å, and each sum is of the faded ones, though the chief couplings are given whole.", "Cooled in UppASD, the model ends in another collinear order, 0.11 meV per spin below this order. That gain is 1.3% of the cooled state's energy. In that state the Ru1–Ru1 pairs at 12.98 Å that are parallel in this order have a mean cosine of −1.00, and the Ru1–Ru1 pairs at 16.30 Å that are parallel in this order have a mean cosine of −1.00.", "In a classical Monte Carlo (UppASD) the cooled state orders at 42 K, against 65 K in mean field. Since that state isn't the collinear order that was calculated, neither of its temperatures is given as a value. In one direction its order has next to no stiffness, since its layers or chains are hardly coupled or since couplings cancel, and a lone layer or chain of such spins never quite orders. So the Monte Carlo's figure is only an estimate: the temperature at which the order spreads across the finite sample that was simulated, or across one of its layers. Whether and where the real crystal orders would depend on its anisotropy and on quantum fluctuations, which are left out.", "The response is on a k-mesh of 726 points, with a smearing of 0.1 eV.", "A metal's distant couplings converge slowly. In our test on 142 metals of up to 16 atoms, by the force theorem, a k-mesh 1.5 times as fine, with the couplings faded out by 36 Å, changed the mean-field temperature by a median 1%. It changed those stiffnesses and magnon speeds that we would give as values by a median 3%, and one in ten by over 14%, and it reversed the order's stability against small turns in 9 of the metals.", "The remaining notes are on the crystal's structure and ground state.", "The magnetic order is undecided, since the lowest states are too close to rank with confidence. DFT often gives a metal weak moments that the real one lacks, so this one's may not be real."]}, "run_times": {"this_property": ["r²SCAN single point (10 atoms, 98 k-points, spin-polarised, light settings): 12 s on 4 vCPUs (AMD EPYC).", "r²SCAN single point with exchange couplings (10 atoms, 726 k-points, spin-polarised): 15 min on 8 vCPUs (Intel Xeon).", "UppASD, classical Heisenberg Monte Carlo temperature scan with the model's ground state (2 spins and 769 couplings per cell, supercells of some thousands of spins): 11 min on 2 vCPUs (AMD EPYC).", "Together these used 2.3 vCPU-hours."]}}